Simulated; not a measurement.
{"formula": "C14H15FN4O4", "space_group": "P-1", "property": "band gap", "method": {"name": "HSE06, without phonons or spin–orbit coupling, but for the values that name the coupling", "program": "dft", "known_error": "In our tests on crystals of molecules or rare-gas atoms, HSE06's gap was 2 to 4.6 eV narrower than our G₀W₀'s and 3.8 narrower than one measured band gap, though 0.3 above one edge of absorption."}, "notes": ["Coordinates of k are in the reciprocal axes of the conventional cell."], "values": {"band_gap_eV": 4.13, "gap_type": "indirect, but nearly direct", "valence_top_at": "Γ", "conduction_bottom_at": "zone-boundary point k = (0.5, 0, 0)", "least_direct_gap_eV": 4.16, "least_direct_gap_at": "zone-boundary point k = (0.5, 0, −0.5)", "band_gap_with_spin_orbit_eV": 4.13}, "structure": {"cell": {"a": 4.981, "b": 9.561, "c": 14.72, "alpha": 76.86, "beta": 88.91, "gamma": 78.09}, "sites": [["C", "2i", 0.0079, 0.1975, 0.4329], ["C", "2i", 0.068, 0.4734, 0.2386], ["C", "2i", 0.082, 0.2539, 0.5138], ["C", "2i", 0.0923, 0.6096, 0.9172], ["C", "2i", 0.1144, 0.0361, 0.328], ["C", "2i", 0.1275, 0.8907, 0.7212], ["C", "2i", 0.1696, 0.3148, 0.1261], ["C", "2i", 0.1849, 0.0825, 0.4053], ["C", "2i", 0.2261, 0.2024, 0.7834], ["C", "2i", 0.2331, 0.7375, 0.6201], ["C", "2i", 0.2506, 0.4979, 0.887], ["C", "2i", 0.304, 0.1209, 0.8843], ["C", "2i", 0.3564, 0.3349, 0.7747], ["C", "2i", 0.4101, 0.8522, 0.1049], ["H", "2i", 0.0065, 0.2326, 0.7682], ["H", "2i", 0.0931, 0.6292, 0.3923], ["H", "2i", 0.1895, 0.9187, 0.7839], ["H", "2i", 0.1653, 0.1688, 0.9327], ["H", "2i", 0.2459, 0.9453, 0.306], ["H", "2i", 0.252, 0.9372, 0.1244], ["H", "2i", 0.3244, 0.1403, 0.7336], ["H", "2i", 0.3059, 0.0039, 0.8973], ["H", "2i", 0.3244, 0.6863, 0.4565], ["H", "2i", 0.375, 0.0291, 0.444], ["H", "2i", 0.3788, 0.6464, 0.6033], ["H", "2i", 0.3633, 0.8403, 0.0355], ["H", "2i", 0.4122, 0.3099, 0.2414], ["H", "2i", 0.4031, 0.3848, 0.7034], ["H", "2i", 0.4451, 0.4379, 0.9202], ["O", "2i", 0.1338, 0.5027, 0.3111], ["O", "2i", 0.3253, 0.2389, 0.5377], ["O", "2i", 0.3291, 0.2153, 0.101], ["O", "2i", 0.4028, 0.7132, 0.1707], ["N", "2i", 0.1293, 0.6782, 0.444], ["N", "2i", 0.1721, 0.4549, 0.8112], ["N", "2i", 0.2288, 0.366, 0.2026], ["N", "2i", 0.2971, 0.7793, 0.6958], ["F", "2i", 0.1722, 0.6518, 0.9918]], "relaxed_in": "r²SCAN+rVV10", "starting_structure": "a measured one from the Crystallography Open Database"}, "ground_state": {"method": "r²SCAN+rVV10", "program": "dft", "energy_above_hull_meV_per_atom": 231, "band_gap_eV": 3.23, "magnetic_order": "none"}, "notes_on_the_results": {"notes": ["Spin–orbit coupling doesn't change the gap in r²SCAN on this structure, and so is taken not to change HSE06's.", "The remaining notes are on the crystal's structure and ground state.", "Its volume ends 7% smaller than in the measured structure from which it began. The calculation leaves out thermal and zero-point expansion."]}, "run_times": {"this_property": ["HSE06 single point with band energies (76 atoms, 12 k-points, bands at 4 k-points): 67 s on 32 vCPUs (Intel Xeon).", "r²SCAN single point, 2 runs (76 atoms): 9 s (20 k-points) and 15 s (72 k-points) on 16 vCPUs (AMD EPYC).", "r²SCAN single point with band energies, 2 runs (76 atoms, 20 k-points): 9 s (bands at 21 k-points) and 15 s (bands at 52 k-points) on 16 vCPUs (AMD EPYC).", "r²SCAN+SOC single point with band energies (76 atoms, 20 k-points, with a search for the band edges over many further k-points): 30 s on 16 vCPUs (AMD EPYC).", "Together these used 57 vCPU-minutes.", "Of these, the runs added for a study of the band edges with spin–orbit coupling (methods run: r²SCAN, r²SCAN+SOC) used 21 vCPU-minutes.", "A calculation may also rest on runs that weren't added for it."]}}